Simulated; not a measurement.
{"formula": "AgMg3S4", "space_group": "Pm-3m", "property": "relaxed structure and formation energy", "method": {"name": "r²SCAN", "program": "dft", "known_error": "On compounds other than oxides and halides in our tests, it missed measured formation enthalpies by 0.06 eV per atom and volumes by 1.6% on average. Its competing phases and elements may have used any of our builds. Put on one zero, their energies agreed within 0.13 meV per atom in nine of ten, but about one magnetic run in fifty ended in another state."}, "notes": ["A learned potential took the relaxation's first steps, and DFT finished it. No distortion of lower symmetry was looked for, except any that an order of spins or orbitals brings, so the crystal may be unstable against one.", "The hull is built from a list of measured and predicted phases of these elements, in the same method. Most of those were relaxed by a learned potential and then loosely by DFT, which in a few left the potential's cell as it was.", "In our tests the cohesive energies of 22 transition metals missed by 0.4 eV per atom on average, and a compound carries its elements' errors in proportion.", "The states at the Fermi level are averaged over about 0.1 eV.", "A label such as S1 counts that element's sites, in the structure's order.", "The formation energy is relative to fcc Ag, hcp Mg and orthorhombic S₈.", "Our list of phases has no other structure of this formula, so none was compared."], "values": {"formation_energy_eV_per_atom": -1.26, "energy_above_hull_meV_per_atom": 23, "cohesive_energy_eV_per_atom": 3.74, "band_gap_eV": 0.0, "states_at_fermi_level_per_eV_per_atom": 0.14, "unenhanced_sommerfeld_coefficient_mJ_per_K2_per_mol_of_atoms": 0.33, "density_g_per_cm3": 3.61, "volume_Å3_per_atom": 17.77, "magnetic_order": "none", "dimensions_of_bonding": 3, "is_polar": false, "nearest_neighbours_Å": {"Ag–S": 2.61, "Mg–S": 2.61}, "neighbours": {"Ag": "6 S at 2.61 Å [AgS₆ octahedron]", "Mg": "6 S at 2.61 Å [MgS₆ octahedron]", "S1": "6 Mg at 2.61 Å", "S2": "2 Ag at 2.61 Å and 4 Mg at 2.61 Å"}, "shortest_distances_of_other_pairs_Å": {"Ag–Mg": 3.69, "Mg–Mg": 3.69}, "lowest_mixture_of_other_formulas": [{"formula": "MgS", "space_group": "Fm-3m", "share_of_atoms": 0.75, "formation_energy_eV_per_atom": -1.677, "structure_is_from": "the Materials Project"}, {"formula": "AgS2", "space_group": "Pa-3", "share_of_atoms": 0.125, "formation_energy_eV_per_atom": -0.08, "structure_is_by_analogy": true}, {"formula": "Ag2S", "space_group": "Cmcm", "share_of_atoms": 0.125, "formation_energy_eV_per_atom": -0.125, "structure_is_from": "the Materials Project"}], "energy_above_that_mixture_meV_per_atom": 23}, "structure": {"cell": {"a": 5.219}, "sites": [["Ag", "1a", 0, 0, 0], ["Mg", "3c", 0, 0.5, 0.5], ["S", "1b", 0.5, 0.5, 0.5], ["S", "3d", 0.5, 0, 0]], "relaxed_in": "r²SCAN", "before_relaxation": {"source": "a calculated one, made by putting other elements into a structure from the Materials Project or the Crystallography Open Database and relaxing it with the learned potential PET-OMat", "space_group": "Pm-3m", "cell": {"a": 5.241}, "sites": [["Ag", "1a", 0, 0, 0], ["Mg", "3c", 0, 0.5, 0.5], ["S", "1b", 0.5, 0.5, 0.5], ["S", "3d", 0.5, 0, 0]]}}, "notes_on_the_results": {"notes": ["Through its 6 S, Ag shares edges with 12 Mg, and corners with 6 Ag (Ag–S–Ag 180°). Through its 6 S, Mg shares edges with 4 Ag and 8 Mg, and corners with 6 Mg (Mg–S–Mg 180°).", "No lower state came from starting with parallel spins. The first, coarse run had moments, which died in the relaxation."]}, "run_times": {"relaxation_and_ground_state": ["The learned potential PET-MAD, first guess at the structure, which DFT may not use (8 atoms): 14 s on 4 vCPUs (AMD EPYC).", "r²SCAN single point, 5 runs (8 atoms): from 6 s (54 k-points, spin-polarised) to 9 s (686 k-points) on 4 vCPUs (AMD EPYC), summing to 37 s.", "r²SCAN relaxation, 2 runs (8 atoms, 256 k-points, spin-polarised, 4 steps): 13 to 14 s each on 4 vCPUs (AMD EPYC).", "r²SCAN single point with band energies (8 atoms, 500 k-points, bands at 78 k-points): 12 s on 4 vCPUs (AMD EPYC).", "Together these used 6.0 vCPU-minutes."]}}